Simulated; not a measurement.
{"material": "amorphous SiO₂/largely crystalline HfO₂ with an oxide layer of 50% C and 50% Dy", "family": "dipole layers between amorphous silica and largely crystalline hafnia", "design": {"dopant": "Dy", "codopant": "C", "share": 50}, "added_cations_1e14_per_cm2": {"C": 3.63, "Dy": 3.63}, "method": "Learned potentials made this structure. NEP89 quenched the two films, and PET-MAD relaxed them, and then, with every mass set to 25 u, melted the middle of the stack at 5000 K, held it at 3200 K for 4.5 ps, cooled it to 1400 K in 9 ps and then to 100 K, and relaxed it. r²SCAN in our DFT code at 500 eV (PAW, Γ point, dipole correction) then relaxed it for up to 12 steps, towards 0.12 eV/Å. Atoms tagged 0 stayed where the potentials put them, and those tagged 2 moved as one body. The undoped stacks' and crystalline oxides' values were calculated beforehand in our DFT code, with the same PAW files. A threshold shift is the vacuum step of a blank, which is the same stack with a layer of HfO₂, less this stack's. The learned potential is poor for open 4f shells, so it melted Y in place of Dy, and only the DFT relaxation tells the two apart. There Dy is trivalent, with its 4f electrons held in the core, so their levels are left out of the gap. In trials with C alone, no chain of bonds joined the silica to the hafnia in 12 of 16 cells. The shift of such a cell is that of two separate faces with the oxide between them, and not of a bonded gate stack. About half of the carbon was free CO₂.", "check_against_measurements": "This method missed its check: for six elements, differences between mean shifts were 0.32 V off, where 0.25 was allowed and predicting no change gives 0.44. That supports a large change's direction, and not its size. The other quantities are unchecked. No measured shift was compared for C. Measured with Dy alone, in other stacks: about −0.25 V from a 1 nm cap, of which an unknown share reached the interface (Van Elshocht et al., Journal of Vacuum Science and Technology B 27, 209, 2009).", "limits": "There is no silicon channel, gate metal or fixed charge, and the layer was put at the interface by hand. The potentials have no explicit long-range electrostatics. PET-MAD's energies favour large dipoles more than r²SCAN's do, so it probably exaggerates differences between layers. The slab's free faces can set its gap. The melt's height is fixed by an assumed volume for each oxide, which the added thickness mostly repeats.", "note": "This is one small glass. Its step scatters from glass to glass by 0.6 to 1.2 V, depending on the layer, so only the mean of many is a prediction. A state's shares are as our DFT code divides it among the atoms, and another division would give other shares.", "caution": "Some of these results are doubtful; see the notes after them.", "zero_of_the_shifts": "The blank only adds HfO₂ to HfO₂, which should shift nothing, yet its vacuum step lies 0.26 ± 0.05 V from that of the stack with no layer, for an unknown cause. So the zero of these shifts is unsure by about that much, and those from the blank were mostly more negative than the measured ones.", "threshold_shift_of_all_cells_V": {"mean": -0.302, "standard_error": 0.087, "cells": 124, "mean_from_the_stack_with_no_layer": -0.033}, "r2SCAN": {"vacuum_step_hafnia_less_silica_eV": -0.41, "slab_gap_eV": 4.128, "highest_filled_state_shares": {"O": 0.95, "Si": 0.0, "Hf": 0.05, "C": 0.0, "Dy": 0.0}, "lowest_empty_state_shares": {"O": 0.51, "Si": 0.07, "Hf": 0.02, "C": 0.05, "Dy": 0.35}, "threshold_shift_V": -1.485, "largest_force_left_eV_per_angstrom": 1.051, "dopants": {"C": {"effective_coordination_number": 2.65, "oxygen_bond_angstrom": 1.249, "share_of_its_oxygens_on_Si": 0.18, "share_of_its_oxygens_on_Hf": 0.45}, "Dy": {"effective_coordination_number": 4.94, "oxygen_bond_angstrom": 2.239, "share_of_its_oxygens_on_Si": 0.44, "share_of_its_oxygens_on_Hf": 0.39}}, "Si_O_Si_bridges": 44, "oxygens_on_one_Si": 8, "O_O_bonds": 0}, "structure_from_the_learned_potentials": {"cell_angstrom": [10.5, 10.5, 30.0], "elements": "O O O O Si Si O Si Si Si Si O O Si O O O O Si O O O Si O O O Si Si O Si Si Si Si O O O O Si O O O Si O Si O O O O Si O O O O O O Si Si O Si O O O O O Si O O O O Si O O Hf O O O O O O O O O O O O O O Hf O Hf O Hf O O Hf O O O O O Hf Hf O Hf O O O O O Hf O Hf Hf Hf O Hf O Hf O Hf O O O O O O Hf Hf Hf O Hf O O O Hf Hf Hf O O O O Hf Hf O C O O O O O Dy O C O O O O O C Dy O O O Dy C Dy", "tags": "1110011010111111010010010010010001010111011110111000001101001110101001011121111211222112221122121211212122222221122212121212111222121121211211121111111111111111111111", "positions_angstrom": [[10.24, 4.577, 9.493], [2.349, 3.706, 14.042], [4.129, 3.677, 12.195], [1.158, 9.436, 7.427], [10.282, 9.322, 8.234], [6.889, 5.816, 12.665], [2.838, 0.048, 13.347], [3.871, 9.848, 6.742], [9.367, 9.213, 13.363], [7.702, 5.45, 6.693], [3.506, 0.376, 9.54], [4.276, 6.785, 10.949], [1.588, 4.342, 11.42], [9.25, 6.641, 14.716], [4.149, 8.359, 12.973], [0.098, 10.275, 13.465], [6.388, 6.367, 6.494], [1.57, 8.958, 11.751], [8.786, 3.986, 9.086], [4.925, 8.612, 6.572], [0.831, 6.731, 10.474], [4.45, 1.598, 9.063], [5.206, 7.167, 7.255], [7.025, 1.666, 11.91], [5.641, 7.363, 8.82], [8.546, 9.056, 5.654], [4.138, 6.828, 12.551], [4.771, 2.083, 7.55], [7.656, 3.997, 5.959], [1.129, 5.168, 10.049], [1.164, 9.407, 5.816], [3.706, 4.853, 8.15], [9.131, 0.048, 6.057], [4.928, 4.922, 9.276], [3.899, 6.18, 7.214], [7.967, 3.558, 10.384], [9.299, 10.493, 7.686], [7.97, 2.986, 11.873], [5.437, 0.056, 13.1], [5.384, 6.02, 13.274], [9.624, 7.906, 7.773], [0.345, 8.181, 10.997], [2.846, 5.99, 12.971], [6.893, 0.736, 13.255], [3.957, 10.226, 10.946], [0.422, 7.996, 5.408], [1.972, 0.994, 9.545], [6.783, 6.2, 11.067], [5.492, 6.272, 10.01], [3.931, 3.467, 7.318], [6.352, 2.299, 7.418], [4.395, 0.877, 6.507], [0.125, 0.099, 5.35], [2.744, 9.601, 5.557], [7.995, 10.061, 13.325], [1.428, 10.349, 12.588], [9.46, 7.758, 6.137], [9.583, 8.27, 12.029], [7.792, 2.586, 6.764], [8.871, 6.288, 5.917], [7.082, 4.171, 12.732], [1.722, 10.129, 16.872], [9.308, 2.772, 12.65], [8.246, 1.367, 5.774], [4.109, 9.905, 12.54], [8.867, 2.793, 7.975], [9.399, 8.269, 14.654], [2.251, 5.004, 8.849], [7.91, 5.144, 8.299], [2.763, 4.388, 12.591], [3.472, 9.816, 8.33], [10.472, 9.225, 9.813], [6.875, 2.493, 19.421], [6.328, 3.07, 17.413], [1.359, 9.483, 24.647], [1.895, 5.95, 16.932], [10.303, 5.792, 13.875], [2.992, 0.687, 19.126], [8.219, 5.933, 20.931], [6.602, 5.985, 24.65], [3.209, 8.235, 18.777], [2.947, 2.498, 21.021], [1.674, 7.733, 22.83], [9.417, 9.488, 24.597], [9.413, 5.992, 24.605], [1.98, 1.864, 16.942], [0.393, 0.956, 18.807], [5.454, 0.735, 24.219], [4.204, 4.242, 22.637], [8.046, 5.988, 23.128], [5.49, 9.39, 20.854], [4.116, 7.817, 20.445], [4.204, 0.735, 22.632], [6.93, 4.237, 22.834], [7.22, 5.948, 19.112], [6.929, 0.736, 22.834], [3.358, 5.966, 20.915], [4.16, 5.995, 24.595], [5.966, 4.568, 19.784], [1.317, 1.204, 11.668], [5.458, 4.237, 24.222], [4.391, 0.622, 20.541], [6.928, 7.737, 22.837], [4.172, 4.136, 20.487], [1.677, 0.735, 22.83], [9.456, 0.737, 22.644], [9.416, 2.486, 24.599], [6.603, 9.487, 24.65], [1.674, 4.239, 22.824], [2.792, 9.484, 23.114], [4.161, 9.488, 24.587], [9.647, 0.792, 20.464], [1.722, 9.488, 18.904], [0.211, 0.735, 24.225], [9.455, 4.239, 22.645], [5.454, 7.736, 24.222], [0.171, 0.973, 15.992], [0.212, 4.236, 24.226], [0.115, 5.95, 20.037], [0.209, 7.734, 24.228], [8.31, 7.747, 18.968], [1.358, 5.982, 24.648], [8.256, 9.57, 20.896], [1.359, 2.489, 24.641], [8.372, 1.134, 18.866], [0.304, 2.495, 20.802], [9.703, 4.202, 20.494], [2.794, 5.987, 23.117], [8.044, 9.487, 23.126], [4.161, 2.488, 24.586], [1.826, 2.359, 19.324], [6.603, 2.486, 24.646], [2.948, 9.46, 21.012], [6.939, 9.39, 17.094], [8.046, 2.486, 23.125], [9.757, 7.774, 20.364], [2.793, 2.488, 23.112], [5.406, 2.397, 20.774], [8.228, 2.537, 20.996], [9.456, 7.734, 22.644], [0.409, 7.896, 18.532], [0.223, 5.995, 17.751], [6.884, 9.33, 19.449], [4.203, 7.735, 22.634], [6.304, 8.876, 16.259], [9.274, 6.302, 16.317], [8.432, 4.147, 18.849], [10.462, 1.806, 9.99], [5.848, 7.455, 19.334], [4.923, 4.059, 15.997], [2.494, 4.016, 16.478], [6.729, 1.764, 14.473], [0.997, 1.359, 10.373], [5.914, 0.612, 19.094], [0.49, 3.869, 18.638], [7.839, 6.447, 13.786], [0.29, 9.53, 20.496], [5.676, 8.378, 15.442], [5.886, 4.158, 16.91], [5.341, 3.313, 13.907], [3.268, 3.726, 18.708], [6.325, 5.307, 17.207], [0.161, 3.84, 16.076], [0.132, 3.745, 13.969], [1.287, 0.784, 16.574], [9.713, 2.449, 17.412]]}, "structure_after_r2SCAN": {"cell_angstrom": [10.5, 10.5, 30.0], "elements": "O O O O Si Si O Si Si Si Si O O Si O O O O Si O O O Si O O O Si Si O Si Si Si Si O O O O Si O O O Si O Si O O O O Si O O O O O O Si Si O Si O O O O O Si O O O O Si O O Hf O O O O O O O O O O O O O O Hf O Hf O Hf O O Hf O O O O O Hf Hf O Hf O O O O O Hf O Hf Hf Hf O Hf O Hf O Hf O O O O O O Hf Hf Hf O Hf O O O Hf Hf Hf O O O O Hf Hf O C O O O O O Dy O C O O O O O C Dy O O O Dy C Dy", "tags": "1110011010111111010010010010010001010111011110111000001101001110101001011121111211222112221122121211212122222221122212121212111222121121211211121111111111111111111111", "positions_angstrom": [[10.183, 4.646, 9.506], [1.729, 3.66, 13.912], [3.828, 3.491, 12.35], [1.158, 9.436, 7.427], [10.282, 9.322, 8.234], [6.823, 5.858, 12.565], [2.977, 0.013, 13.299], [3.871, 9.848, 6.742], [9.44, 9.316, 13.414], [7.702, 5.45, 6.693], [3.606, 0.321, 9.585], [4.165, 6.708, 10.918], [1.467, 4.382, 11.36], [8.951, 6.73, 14.559], [4.237, 8.248, 12.957], [0.29, 10.218, 13.574], [6.388, 6.367, 6.494], [1.656, 8.994, 11.682], [8.786, 3.986, 9.086], [4.925, 8.612, 6.572], [0.827, 6.793, 10.432], [4.45, 1.598, 9.063], [5.206, 7.167, 7.255], [6.627, 1.849, 12.119], [5.641, 7.363, 8.82], [8.546, 9.056, 5.654], [4.043, 6.716, 12.528], [4.771, 2.083, 7.55], [7.656, 3.997, 5.959], [1.1, 5.227, 10.011], [1.164, 9.407, 5.816], [3.706, 4.853, 8.15], [9.131, 0.048, 6.057], [4.925, 4.898, 9.263], [3.899, 6.18, 7.214], [7.818, 3.486, 10.273], [9.299, 10.493, 7.686], [7.803, 2.933, 11.763], [5.562, -0.088, 13.318], [5.282, 5.779, 13.136], [9.624, 7.906, 7.773], [0.372, 8.244, 10.996], [2.749, 5.917, 13.001], [6.931, 0.786, 13.41], [4.197, 10.19, 10.968], [0.422, 7.996, 5.408], [2.064, 0.852, 9.683], [6.718, 6.214, 10.987], [5.418, 6.274, 9.984], [3.931, 3.467, 7.318], [6.352, 2.299, 7.418], [4.395, 0.877, 6.507], [0.125, 0.099, 5.35], [2.744, 9.601, 5.557], [8.16, 10.284, 13.213], [1.538, 10.338, 12.596], [9.46, 7.758, 6.137], [9.654, 8.396, 12.056], [7.792, 2.586, 6.764], [8.871, 6.288, 5.917], [7.263, 4.268, 12.708], [0.72, 9.637, 16.61], [9.145, 2.455, 12.353], [8.246, 1.367, 5.774], [4.269, 9.829, 12.577], [8.867, 2.793, 7.975], [9.284, 8.32, 14.65], [2.251, 5.004, 8.849], [7.91, 5.144, 8.299], [2.49, 4.319, 12.647], [3.472, 9.816, 8.33], [10.466, 9.267, 9.807], [5.842, 2.001, 19.065], [5.209, 2.58, 17.107], [0.217, 8.956, 24.286], [1.15, 5.384, 16.872], [9.968, 5.929, 13.632], [2.009, 0.208, 18.781], [7.134, 5.41, 20.585], [5.459, 5.457, 24.288], [2.218, 7.786, 18.393], [1.856, 1.987, 20.672], [0.531, 7.205, 22.469], [8.275, 8.96, 24.236], [8.271, 5.465, 24.243], [0.828, 1.386, 16.695], [-0.589, 0.324, 18.561], [4.312, 0.208, 23.857], [3.062, 3.715, 22.276], [6.904, 5.461, 22.766], [4.356, 8.838, 20.503], [2.997, 7.257, 20.085], [3.062, 0.208, 22.27], [5.787, 3.71, 22.473], [6.185, 5.412, 18.788], [5.786, 0.209, 22.472], [2.224, 5.419, 20.545], [3.018, 5.468, 24.234], [4.882, 4.043, 19.379], [1.279, 1.215, 11.734], [4.316, 3.709, 23.86], [3.366, 0.123, 20.2], [5.786, 7.209, 22.475], [3.107, 3.606, 20.146], [0.535, 0.208, 22.468], [8.314, 0.209, 22.282], [8.273, 1.959, 24.237], [5.46, 8.959, 24.288], [0.532, 3.712, 22.463], [1.65, 8.957, 22.752], [3.018, 8.96, 24.225], [8.547, 0.292, 20.096], [0.688, 9.021, 18.728], [-0.931, 0.207, 23.863], [8.313, 3.712, 22.283], [4.311, 7.208, 23.861], [-0.917, 0.399, 15.775], [-0.93, 3.708, 23.864], [-0.945, 5.434, 19.777], [-0.933, 7.206, 23.867], [7.221, 7.242, 18.588], [0.216, 5.454, 24.287], [7.121, 9.055, 20.506], [0.216, 1.961, 24.28], [7.436, 0.828, 18.426], [-0.786, 1.978, 20.454], [8.623, 3.676, 20.145], [1.652, 5.459, 22.755], [6.902, 8.959, 22.764], [3.019, 1.96, 24.224], [0.736, 1.829, 18.979], [5.46, 1.959, 24.284], [1.804, 8.927, 20.632], [4.935, 8.5, 16.827], [6.904, 1.959, 22.763], [8.655, 7.283, 20.046], [1.651, 1.96, 22.75], [4.343, 1.888, 20.42], [7.135, 2.016, 20.653], [8.314, 7.206, 22.282], [-0.556, 7.399, 18.35], [-0.571, 5.508, 17.566], [5.733, 8.718, 19.101], [3.061, 7.208, 22.272], [4.171, 7.774, 16.298], [8.722, 6.103, 16.029], [7.366, 3.652, 18.498], [10.688, 1.98, 9.932], [4.752, 6.822, 19.101], [4.064, 3.633, 15.548], [1.674, 3.475, 16.22], [6.879, 1.821, 14.644], [1.106, 1.392, 10.42], [4.973, 0.08, 18.793], [-0.588, 3.365, 18.292], [7.559, 6.767, 13.616], [-0.838, 9.016, 20.274], [3.47, 7.055, 15.723], [4.938, 3.68, 16.544], [5.362, 3.346, 13.748], [2.241, 3.153, 18.375], [5.49, 4.798, 16.789], [-0.625, 3.472, 15.667], [-0.404, 3.85, 13.646], [0.215, 0.248, 16.336], [8.656, 2.068, 16.857]]}, "notes_on_the_results": {"known_limit": "Where our DFT code holds a lanthanide's 4f shell in the core, it uses pslibrary's PAW files with an added f projector. That projector was set by agreement with VASP, so a repeat in VASP isn't wholly independent. "}, "run_times": ["melt and quench of 2 cells with the learned potential PET-MAD, 64 runs (166 atoms): 3,417 to 6,874 s each on 4 vCPUs (AMD EPYC, Intel Xeon).", "r²SCAN relaxation in our DFT code, 124 runs (166 atoms): 164 to 922 s each on 16 vCPUs (AMD EPYC, Intel Xeon).", "HSE06 single point in our DFT code, 4 runs (166 atoms): 474 to 797 s each on 16 vCPUs (AMD EPYC, Intel Xeon)."]}